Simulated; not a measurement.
{"formula": "Na4PbF6", "space_group": "Cmcm", "property": "Bader charges", "method": {"name": "r²SCAN, with Bader's analysis of the density", "program": "our DFT code", "known_error": "In our tests on over 100 crystals, our DFT code's and VASP's mean charges of an element differed by 0.01 e in the median, and by about 0.3 e at most, in perchlorates, where our DFT code's match a calculation with all the electrons."}, "notes": ["Sites are numbered by element in the order of the structure's list, and are given only where an element's atoms differ by 0.05 e or more.", "A Bader charge is not an oxidation state: in a salt it's usually smaller, and in an alloy it also counts how the atoms share the space.", "Our own script averages the atoms' charges, and gives any maximum of the density on a bond between two like atoms of a non-metal or metalloid to those atoms.", "The values leave out spin–orbit coupling.", "The remaining notes are on the crystal's structure and ground state.", "Without spin–orbit coupling, the gap in r²SCAN of a halide of Tl or Pb is typically about 10% too narrow.", "With spin–orbit coupling a gap in r²SCAN is usually too narrow, so it needn't be nearer the real one than the gap without."], "values": {"mean_charges_e": {"Na": 0.89, "Pb": 1.57, "F": -0.86}, "charges_of_unlike_sites_e": {"F1": -0.89, "F2": -0.82, "F3": -0.88, "F4": -0.84}, "mean_basin_volumes_Å3": {"Na": 7.9, "Pb": 20.0, "F": 16.1}}, "structure": {"cell": {"a": 3.368, "b": 10.765, "c": 16.347}, "sites": [["Na", "8f", 0, 0.0944, 0.1257], ["Na", "8f", 0, 0.3624, 0.04], ["Pb", "4c", 0, 0.8406, 0.25], ["F", "4a", 0, 0, 0], ["F", "4c", 0, 0.1785, 0.25], ["F", "8f", 0, 0.2691, 0.5874], ["F", "8f", 0, 0.4538, 0.1611]], "relaxed_in": "r²SCAN", "starting_structure": "a calculated one from the Alexandria database"}, "ground_state": {"method": "r²SCAN", "program": "our DFT code", "energy_above_hull_meV_per_atom": 30, "magnetic_order": "none"}, "run_times": {"this_property": ["Our DFT code, r²SCAN single point with Bader charges (22 atoms, 160 k-points): 13 s on 16 vCPUs (Intel Xeon)."]}}